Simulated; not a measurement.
{"formula": "C30H30O4", "space_group": "P-1", "property": "relaxed structure and formation energy", "method": {"name": "r²SCAN+rVV10", "program": "dft", "known_error": "On molecular and organic crystals with hydrogen in our tests, none with a Hubbard U, it put 14 formation energies 0.1 eV per atom below their measured enthalpies, and made volumes 5% too small, on average. Its competing phases and elements may have used any of our builds. Put on one zero, their energies agreed within 0.13 meV per atom in nine of ten, but about one magnetic run in fifty ended in another state."}, "notes": ["The hull is built from a list of measured and predicted phases of these elements, in the same method. Most of those were relaxed by a learned potential and then loosely by DFT, which in a few left the potential's cell as it was.", "The formation energy leaves out zero-point energy, which matters with so much hydrogen.", "The cohesive energy is relative to free atoms, and not to free molecules.", "An organic compound can lie far above the hull and still keep, since its bonds change only over high barriers.", "The groups are judged by their atoms' distances, and leave out bonds to metals.", "A label such as C1 counts that element's sites, in the structure's order.", "The formation energy is relative to graphite, H₂ molecules and O₂ molecules.", "Our list of phases has no other structure of this formula, so none was compared."], "caution": "Some of these results are doubtful; see the notes after them.", "structure": {"cell": {"a": 5.941, "b": 6.507, "c": 16.714, "alpha": 81.14, "beta": 86.37, "gamma": 60.05}, "sites": [["C", "2i", -0.0043, 0.2483, 0.3289], ["C", "2i", 0.1101, 0.8371, 0.3902], ["C", "2i", 0.2401, 0.2489, 0.8376], ["C", "2i", 0.2231, 0.0005, 0.3595], ["C", "2i", 0.273, 0.0544, 0.802], ["C", "2i", 0.2801, 0.1192, 0.0495], ["C", "2i", 0.3024, 0.214, 0.4623], ["C", "2i", 0.3406, 0.8949, 0.0217], ["C", "2i", 0.369, 0.0047, 0.4309], ["C", "2i", 0.3965, 0.351, 0.8134], ["C", "2i", 0.4066, 0.9125, 0.2889], ["C", "2i", 0.4468, 0.9775, 0.7395], ["C", "2i", 0.4304, 0.2092, 0.53], ["C", "2i", 0.4313, 0.7283, 0.2496], ["C", "2i", 0.4557, 0.2141, 0.0265], ["H", "2i", -0.009, 0.8338, 0.3438], ["H", "2i", 0.0141, 0.0957, 0.5584], ["H", "2i", 0.0125, 0.4981, 0.9009], ["H", "2i", 0.095, 0.7661, 0.723], ["H", "2i", 0.1513, 0.6852, 0.6246], ["H", "2i", 0.0562, 0.3811, 0.3088], ["H", "2i", 0.1536, 0.974, 0.8227], ["H", "2i", 0.1446, 0.3839, 0.4351], ["H", "2i", 0.2629, 0.6541, 0.41], ["H", "2i", 0.2084, 0.8273, 0.04], ["H", "2i", 0.3171, 0.6419, 0.2684], ["H", "2i", 0.3744, 0.4986, 0.8421], ["H", "2i", 0.3705, 0.3761, 0.5529], ["H", "2i", 0.412, 0.3776, 0.0492], ["H", "2i", 0.4644, 0.8325, 0.7101], ["O", "2i", 0.0577, 0.3312, 0.8944], ["O", "2i", 0.0831, 0.2253, 0.0905]], "relaxed_in": "r²SCAN+rVV10", "before_relaxation": {"source": "a measured one from the Crystallography Open Database", "space_group": "P-1", "cell": {"a": 6.089, "b": 6.538, "c": 16.901, "alpha": 80.76, "beta": 84.57, "gamma": 62.4}, "sites": [["C", "2i", 0.0401, 0.2559, 0.3278], ["C", "2i", 0.1008, 0.864, 0.3898], ["C", "2i", 0.2315, 0.2539, 0.8337], ["C", "2i", 0.2366, 0.0105, 0.36], ["C", "2i", 0.2546, 0.0637, 0.8002], ["C", "2i", 0.2859, 0.1113, 0.0495], ["C", "2i", 0.3195, 0.2097, 0.4653], ["C", "2i", 0.3432, 0.8897, 0.0209], ["C", "2i", 0.375, 0.0101, 0.4315], ["C", "2i", 0.385, 0.3556, 0.8071], ["C", "2i", 0.4219, 0.913, 0.2913], ["C", "2i", 0.4266, 0.9825, 0.7385], ["C", "2i", 0.4413, 0.1992, 0.5324], ["C", "2i", 0.4445, 0.7271, 0.2553], ["C", "2i", 0.4599, 0.211, 0.0265], ["H", "2i", 0.0105, 0.86, 0.3456], ["H", "2i", 0.0164, 0.0667, 0.5668], ["H", "2i", 0.0194, 0.4716, 0.8968], ["H", "2i", 0.04, 0.7528, 0.7183], ["H", "2i", 0.0847, 0.68, 0.6299], ["H", "2i", 0.1197, 0.3568, 0.3113], ["H", "2i", 0.1535, 0.9901, 0.8194], ["H", "2i", 0.1959, 0.3558, 0.442], ["H", "2i", 0.2217, 0.7051, 0.4098], ["H", "2i", 0.2382, 0.8182, 0.0365], ["H", "2i", 0.3415, 0.6549, 0.2737], ["H", "2i", 0.374, 0.4815, 0.8314], ["H", "2i", 0.3982, 0.3385, 0.5543], ["H", "2i", 0.4306, 0.3501, 0.046], ["H", "2i", 0.442, 0.8525, 0.7158], ["O", "2i", 0.0553, 0.3329, 0.8933], ["O", "2i", 0.0979, 0.2095, 0.0903]]}}, "values": {"formation_energy_eV_per_atom": -0.141, "energy_above_hull_meV_per_atom": 169, "cohesive_energy_eV_per_atom": 5.03, "band_gap_eV": 1.21, "gap_is_direct": false, "least_direct_gap_eV": 1.25, "density_g_per_cm3": 1.36, "volume_Å3_per_atom": 8.64, "magnetic_order": "none", "covalent_groups_of_non_metals_per_formula_unit": {"C24H26O2": 1, "C6H4O2": 1}, "dimensions_of_bonding": 0, "is_polar": false, "nearest_neighbours_Å": {"H–O": 1.0, "C–H": 1.08, "C–O": 1.25, "C–C": 1.35}, "neighbours": {"C1 and C2": "3 H at 1.09 Å and 1 C at 1.53 Å", "C3 and C6": "1 O at 1.25 to 1.35 Å and 2 C at 1.40 to 1.46 Å", "C4": "4 C at 1.53 Å", "C5, C7, C8, C10, C12, C13, C14 and C15": "1 H at 1.08 to 1.09 Å and 2 C at 1.35 to 1.46 Å (C–C–C 119 to 122°)", "C9 and C11": "3 C at 1.39 to 1.53 Å", "H1, H2, H4, H5, H6, H7, H8, H9, H10, H11, H12, H13, H14 and H15": "1 C at 1.08 to 1.09 Å", "H3": "1 O at 1.00 Å, facing 1 O at 1.62 Å (O–H···O 176°)", "O1": "1 H at 1.00 Å and 1 C at 1.35 Å", "O2": "1 C at 1.25 Å"}, "lowest_mixture_of_other_formulas": [{"formula": "CH4", "space_group": "I-43m", "share_of_atoms": 0.43, "formation_energy_eV_per_atom": -0.258, "structure_is_from": "the Materials Project"}, {"formula": "C", "share_of_atoms": 0.383}, {"formula": "H2O", "space_group": "R-3", "share_of_atoms": 0.188, "formation_energy_eV_per_atom": -1.067, "structure_is_from": "the Materials Project"}], "energy_above_that_mixture_meV_per_atom": 169}, "measured": ["Measured at 115 K: a = 6.089 Å, b = 6.538 Å, c = 16.901 Å, α = 80.76°, β = 84.57° and γ = 62.40° (Iwase et al., CrystEngComm, 2014; COD 7213549). The relaxed volume is 6.0% smaller. In the measured cell, the relaxed fractional coordinates put every atom but H within 0.30 Å of its measured place, and every H within 0.43 Å. A measured place of H is often rough, above all where it was found with X-rays, which hardly see H and put it too near the atom that it is bonded to."], "notes_on_the_results": {"notes": ["DFT reaches this structure both by itself and after a learned potential has taken the relaxation's first steps. No distortion of lower symmetry was looked for, except any that an order of spins or orbitals brings, so the crystal may be unstable against one.", "Its volume ends 6% smaller than in the measured structure from which it began. The calculation leaves out thermal and zero-point expansion.", "The strongest bonds, judged by their lengths, form separate C₂₄H₂₆O₂ and C₆H₄O₂ groups, and the shortest contact between those is H–O at 1.62 Å. Between atoms other than H it is O–O at 2.62 Å.", "No moments survive from a start with parallel spins.", "The band gap is indirect, from the zone-boundary point k = (0.5, 0.5, 0.5) to the zone-boundary point k = (0, 0.5, 0.5). The least direct gap lies at the zone-boundary point k = (0.5, 0, −0.5). Here k is in the reciprocal axes of the conventional cell.", "In our tests on crystals of molecules, so narrow a gap in r²SCAN+rVV10 was typically 25 to 40% narrower than HSE06's, which may itself be too narrow."]}, "run_times": {"relaxation_and_ground_state": ["The learned potential PET-MAD, first guess at the structure, which DFT may not use (64 atoms): 69 s on 4 vCPUs (AMD EPYC).", "r²SCAN+rVV10 single point, 2 runs (64 atoms, 24 k-points, spin-polarised): 12 to 18 s each on 16 vCPUs (AMD EPYC).", "r²SCAN+rVV10 relaxation, 4 runs (64 atoms): from 15 s (40 k-points, 2 steps) to 43 s (32 k-points, 15 steps) on 16 vCPUs (AMD EPYC), summing to 99 s.", "r²SCAN+rVV10 single point with band energies, 3 runs (64 atoms, 24 k-points): from 12 s (bands at 15 k-points) to 23 s (bands at 82 k-points) on 16 vCPUs, summing to 51 s.", "Together these used 53 vCPU-minutes."]}}